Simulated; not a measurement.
{"formula": "TaMoN", "space_group": "P4/nmm", "property": "electron–phonon coupling and superconductivity", "method": {"name": "Harmonic phonons and their coupling to the electrons by linear response in r²SCAN, without spin–orbit coupling, and then the isotropic Eliashberg equations, with an assumed μ* of 0.13, the conventional value (arXiv:cond-mat/9604124), which we take at the phonons' root mean square energy", "program": "dft", "known_error": "In our tests on 39 superconductors it gave 0.3 to 5.5 times the measured transition temperature, and typically 1.3 times, on 20 its λ was typically 1.5 times the value inferred from experiment, and a few metals that hardly superconduct, or don't, got transitions of up to 12 K."}, "notes": ["The mesh of phonons stands for a supercell 12 Å wide. The electrons' smearing of 0.4 eV, with which the phonons were calculated, can hide a weak charge-density wave. For the sums over the Fermi surface, the phonons and their coupling were interpolated onto a much denser mesh.", "Spin–orbit coupling is left out, which may matter with Ta.", "Our own script gets the gap at 0 K, which is Δ and not 2Δ, from the isotropic transition by Mitrović's fit, the coherence length from that gap, and the penetration depth from λ and the plasma energy, as means over directions for a crystal without defects."], "caution": "Some of these results are doubtful; see the notes after them.", "values": {"electron_phonon_coupling_lambda": 0.41, "lambda_by_the_element_that_moves": {"Ta": 0.25, "Mo": 0.1, "N": 0.06}, "three_lowest_branches_share_of_lambda_percent": 38, "most_strongly_coupled_share_of_the_zone_that_gives_half_of_lambda_percent": 27, "superconducting_temperature_K": 0.48, "superconducting_temperature_at_other_mu_star_K": {"0.10": 1.1, "0.16": 0.17}, "superconducting_temperature_anisotropic_K": 5.7, "superconducting_temperature_by_mcmillans_formula_K": 0.56, "superconducting_temperature_by_allen_and_dynes_formula_K": 0.56, "superconducting_gap_meV": 0.074, "gap_spread_percent": 260, "london_penetration_depth_nm": 42, "coherence_length_nm": 1600, "sommerfeld_coefficient_with_phonon_enhancement_mJ_per_K2_per_mol_of_formula_units": 2.3, "states_of_both_spins_at_fermi_level_per_eV_per_atom": 0.23, "plasma_energy_eV": 5.5, "root_mean_square_fermi_speed_1e6_m_per_s": 0.79, "coupling_weighted_logarithmic_mean_phonon_energy_meV": 22, "coupling_weighted_root_mean_square_phonon_energy_meV": 31, "lambda_times_mean_square_phonon_energy_meV2": 380, "phonon_energy_below_which_half_of_lambda_lies_meV": 20, "highest_phonon_energy_meV": 76}, "structure": {"origin_choice": 2, "cell": {"a": 3.077, "c": 7.813}, "sites": [["Ta", "2c", 0.25, 0.25, 0.1663], ["Mo", "2c", 0.25, 0.25, 0.597], ["N", "2c", 0.25, 0.25, 0.8768]], "relaxed_in": "r²SCAN", "starting_structure": "a measured one from the Crystallography Open Database"}, "ground_state": {"method": "r²SCAN", "program": "dft", "energy_above_hull_meV_per_atom": 19, "magnetic_order": "none"}, "notes_on_the_results": {"notes": ["The anisotropic transition temperature is from equations that let the gap vary over the Fermi surface, and follow the density of states away from the Fermi level. At a quarter of that temperature, the middle 90% of the states at the Fermi level have gaps of 0.01 to 1.02 meV, a spread of 257% of their mean. Those gaps fall into two groups, with about 55% of the states near 0.04 and the rest near 0.84 meV.", "With an eighth of the points on the mesh for the Fermi surface, λ comes out 3% higher, and the transition 0.1 K higher. The full mesh's density of states is within 3% of the converged one. The phonons' own mesh wasn't refined. At q = (0, 0, 0.5), q = (0.5, 0, 0.5) and q = (0.5, 0.5, 0.5) in the reciprocal axes of the cell that is given, where a distortion would double the primitive cell, the phonons are merely interpolated, so an instability there could be missed.", "The anisotropic transition temperature is over three times the isotropic one. It and the gaps' spread may rest on the coupling between a few states, which the mesh may not resolve."]}, "run_times": {"this_property": ["r²SCAN single point, 2 runs (6 atoms): 6 s (128 k-points) and 12 s (1,152 k-points) on 4 vCPUs (AMD EPYC).", "r²SCAN relaxation (6 atoms, 486 k-points, 3 steps): 8 s on 4 vCPUs (AMD EPYC).", "r²SCAN DFPT electron–phonon coupling with its ground state, Boltzmann resistivity and Eliashberg equations (6 atoms, 432 k-points, 16-point q-mesh, 8,192-point fine k- and q-mesh): 19 min on 16 vCPUs (AMD EPYC).", "Together these used 5.1 vCPU-hours."]}}